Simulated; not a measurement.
{"formula": "Fe3Ru", "space_group": "Pmmn", "property": "magnetocrystalline anisotropy and orbital moments", "method": {"name": "r²SCAN with spin–orbit coupling, in the projected form, by second variation, summed by tetrahedra, without the spins' canting", "program": "dft", "known_error": "On 20 ferromagnetic metals in our tests, given their measured structures and orders, it had the measured easy direction for 16 and the anisotropy constant within a factor of two for 10, but another order can reverse its sign. r²SCAN has no unique form for spins that can tilt. On 60 random magnets with small cells, in the DFT code but with smearing, older PAW data and coarser k-meshes, the spin–orbit part in its multicollinear form, which we trust less, differed from the projected form's by a median of 21%, and had the other sign for 6."}, "notes": ["In the calculated order, spins are parallel out to 2.66 Å, and opposed in all of the Fe1–Fe2 pairs at 2.72 Å and in none of the Fe2–Fe2 pairs at 3.55 Å. An element's sites are numbered as they come in the structure. The real crystal's pattern can be another.", "Spin–orbit coupling is added to the collinear state by second variation. In r²SCAN the spin moments within atomic spheres are Fe1 ±2.94, Fe2 ±2.85, Ru ±0.15 μB.", "The anisotropy is for 0 K, and includes the dipolar energy. We haven't tested the orbital moments against measurements.", "The remaining notes are on the crystal's structure and ground state.", "r²SCAN puts the magnetic metals Cr, Fe and Co too low in energy beside many of their compounds, so one that has been made can seem unstable, most of all where that element is among its competing phases.", "r²SCAN can give a metal moments that are too large, or that the real one lacks, and can choose the wrong order."], "structure": {"origin_choice": 2, "cell": {"a": 4.276, "b": 5.005, "c": 4.665}, "sites": [["Fe", "2a", 0.25, 0.25, 0.163], ["Fe", "4e", 0.25, 0.0082, 0.6418], ["Ru", "2b", 0.25, 0.75, 0.1227]], "relaxed_in": "r²SCAN", "starting_structure": "a calculated one from the Alexandria database"}, "values": {"anisotropy_constant_MJ_per_m3": 0.5, "anisotropy_energy_meV_per_magnetic_atom": 0.052, "easy_axis": "b", "hard_axis": "c", "direction_is_clear_of_the_k_point_error": true, "orbital_moments_μB": {"spins along b": {"Fe1": 0.065, "Fe2": 0.064, "Ru": 0.005}, "spins along a": {"Fe1": 0.072, "Fe2": 0.059, "Ru": 0.007}}}, "ground_state": {"method": "r²SCAN", "program": "dft", "energy_above_hull_meV_per_atom": 150, "magnetic_order": "antiferromagnetic"}, "notes_on_the_results": {"notes": ["The easiest direction is b. Spins along a cost 0.052 meV per magnetic atom more, and along c, the hardest, 0.105. The barrier between the first two is K = 0.50 MJ/m³, to within about 0.16 from the k-points and how they are summed.", "In meV per magnetic atom, the energy along a less that along b is made of +0.0301 from spin–orbit coupling in second variation with smearing, +0.0334 from removing the smearing and −0.0114 from the dipolar fields between the atoms (without a sample's shape). Half the change in each element's spin–orbit energy is Fe +0.0295, Ru −0.0004. That splits what two elements cause together equally between them, and would add up to the first part if second order were exact. The shares leave out what removing the smearing adds, so they are at best a rough guide to which element causes the anisotropy.", "Orbital moments are means over a site's atoms, projected on orthogonalised (Löwdin) atomic orbitals, in second variation, and positive where parallel to the atom's spin.", "The dipolar part is summed over the spin density of the run without spin–orbit coupling. It leaves out each atom's field on itself, taking an atom to be all the points that lie nearest to it.", "In its projected form, r²SCAN sees the spin density only along the direction that is being tested, so a tilt of the spins away from that direction has no exchange field. Symmetry lets the spins cant when they lie along some of these directions. The projected form leaves out the energy of that canting, which can exceed the whole anisotropy, and reverse its sign.", "The finest k-mesh has 5,832 points. The directions' energies are summed on it by tetrahedra, which have no smearing but converge more slowly with the k-mesh. The density, the spin and orbital moments and the elements' shares have a Gaussian smearing of 0.1 eV. The PAW data and the cutoff, of 561 eV, are the defaults of the DFT code."]}, "run_times": {"this_property": ["r²SCAN single point (16 atoms, 216 k-points, spin-polarised): 75 s on 8 vCPUs (Intel Xeon).", "NumPy and SciPy, dipolar sum over the spin density: 11 s on 8 vCPUs (Intel Xeon).", "r²SCAN single point with force-theorem magnetic anisotropy, continued from the converged state, 2 runs (16 atoms, 216 k-points, spin-polarised): 24 min (1,728-point k-mesh for the non-self-consistent bands) and 55 min (5,832-point k-mesh for the non-self-consistent bands) on 8 vCPUs (Intel Xeon).", "Together these used 11 vCPU-hours."]}}